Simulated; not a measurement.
{"formula": "TaVB4", "space_group": "P6/mmm", "property": "magnetic moments under pressure", "method": {"name": "r²SCAN, from cells of slightly less and more volume with the shape and atoms relaxed, at 0 K", "program": "dft", "known_error": "In our tests of r²SCAN on three strongly magnetic metals, the net moment's fall with pressure was within 12% of the measured one in two of them, but three times too small in YFe₂, and in 29 crystals whose d ln m/d ln V was 1 or more, another meta-GGA found no magnetic order in half, and typically differed by a factor of two in the rest."}, "notes": ["The values leave out spin–orbit coupling."], "caution": "The crystal's structure or ground state is in some doubt; see the notes after the results.", "structure": {"cell": {"a": 3.044, "c": 6.346}, "sites": [["Ta", "1a", 0, 0, 0], ["V", "1b", 0, 0, 0.5], ["B", "4h", "1/3", "2/3", 0.2622]], "relaxed_in": "r²SCAN", "starting_structure": "a calculated one from the Materials Project"}, "values": {"log_moment_slope_with_log_volume": 13.2, "hydrostatic_bulk_modulus_GPa": 265}, "ground_state": {"method": "r²SCAN", "program": "dft", "energy_above_hull_meV_per_atom": 35, "magnetic_order": "antiferromagnetic"}, "notes_on_the_results": {"notes": ["With 2% less and more volume (steps of 0.02 in ln V), and the shape and atoms relaxed, in the same magnetic order, the pressure changes by +5.51 and −5.10 GPa, which is a bulk modulus of 265 GPa. Each 1% of volume changes a by 0.23% and c by 0.53%.", "The integral of the spin density's size, which is 0.14 μB per atom, changes by −30.21% when squeezed and by +22.43% when stretched, so d ln m/d ln V is 13.16.", "The remaining notes are on the crystal's structure and ground state.", "Only some starts reach its moments, and DFT often gives such a metal moments that the real one lacks, so this one's may not be real."]}, "run_times": {"this_property": ["r²SCAN relaxation in a fixed cell, 7 runs (12 atoms, 840 k-points, spin-polarised): from 8 s to 17 s (both of those: 3 steps) on 16 vCPUs (AMD EPYC), summing to 89 s."]}}